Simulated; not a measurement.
{"series": "Guests in hexagonal VN, on the V site", "what_changes": "the guest", "about": "These values are gathered from the members' own records, and the series may have further members that aren't given here. A pair of members is compared in the methods that have both. The methods disagree on it if two put it in opposite orders, each by more than any stated margin, and it's otherwise too close to tell if one is within that margin. Signs are counted likewise. A percentage is null where the mean size is within the margin. Agreement between methods doesn't show that they're right.", "quantities": [{"quantity": "the solution energy from the guest's element, with the replaced atom going to its own pure element, in eV", "methods_and_checks": ["Calculated in the DFT code at 0 K, at r²SCAN's structures, which began from a learned potential's search. The other methods are single points. These solution energies haven't been checked against measurements."], "members": [{"member": "Li", "r²SCAN": 2.94, "PBEsol": 3.13, "RPBE": 2.66, "optB86b-vdW": 3.0}, {"member": "Be", "note": "Its own record lists a doubt.", "r²SCAN": 3.57, "PBEsol": 3.6, "RPBE": 3.24, "optB86b-vdW": 3.51}, {"member": "Na", "note": "Its own record lists a doubt.", "r²SCAN": 5.21, "PBEsol": 5.66, "RPBE": 5.14, "optB86b-vdW": 5.38}, {"member": "Mg", "note": "Its own record lists a doubt.", "r²SCAN": 3.01, "PBEsol": 3.38, "RPBE": 2.98, "optB86b-vdW": 3.16}, {"member": "Al", "r²SCAN": 2.52, "PBEsol": 2.5, "RPBE": 2.29, "optB86b-vdW": 2.4}, {"member": "Si", "r²SCAN": 4.03, "PBEsol": 3.55, "RPBE": 3.67, "optB86b-vdW": 3.78}, {"member": "K", "note": "Its own record lists a doubt.", "r²SCAN": 9.92, "PBEsol": 9.98, "RPBE": 9.66, "optB86b-vdW": 9.64}, {"member": "Ca", "note": "Its own record lists a doubt.", "r²SCAN": 4.76, "PBEsol": 4.99, "RPBE": 4.7, "optB86b-vdW": 4.68}, {"member": "Sc", "r²SCAN": 1.14, "PBEsol": 1.21, "RPBE": 1.07, "optB86b-vdW": 1.03}, {"member": "Ti", "r²SCAN": -0.25, "PBEsol": -0.21, "RPBE": -0.24, "optB86b-vdW": -0.27}, {"member": "Cr", "r²SCAN": 1.38, "PBEsol": 0.98, "RPBE": 1.03, "optB86b-vdW": 1.01}, {"member": "Mn", "r²SCAN": 2.32, "PBEsol": 1.92, "RPBE": 1.97, "optB86b-vdW": 1.96}, {"member": "Fe", "r²SCAN": 2.93, "PBEsol": 2.78, "RPBE": 2.66, "optB86b-vdW": 2.79}, {"member": "Co", "r²SCAN": 3.53, "PBEsol": 3.48, "RPBE": 3.3, "optB86b-vdW": 3.48}, {"member": "Ni", "r²SCAN": 4.14, "PBEsol": 3.94, "RPBE": 3.73, "optB86b-vdW": 3.94}, {"member": "Cu", "r²SCAN": 4.81, "PBEsol": 4.73, "RPBE": 4.46, "optB86b-vdW": 4.7}, {"member": "Zn", "r²SCAN": 4.77, "PBEsol": 4.86, "RPBE": 4.59, "optB86b-vdW": 4.8}, {"member": "Ga", "r²SCAN": 4.87, "PBEsol": 4.74, "RPBE": 4.57, "optB86b-vdW": 4.77}, {"member": "Ge", "r²SCAN": 5.88, "PBEsol": 5.43, "RPBE": 5.36, "optB86b-vdW": 5.54}, {"member": "Y", "note": "Its own record lists a doubt.", "r²SCAN": 3.8, "PBEsol": 3.87, "RPBE": 3.52, "optB86b-vdW": 3.6}, {"member": "Zr", "r²SCAN": 1.33, "PBEsol": 1.38, "RPBE": 1.12, "optB86b-vdW": 1.21}, {"member": "Nb", "r²SCAN": 0.67, "PBEsol": 0.72, "RPBE": 0.56, "optB86b-vdW": 0.65}, {"member": "Mo", "r²SCAN": 1.29, "PBEsol": 1.19, "RPBE": 1.14, "optB86b-vdW": 1.19}, {"member": "Ru", "r²SCAN": 3.67, "PBEsol": 3.45, "RPBE": 3.39, "optB86b-vdW": 3.49}, {"member": "Rh", "r²SCAN": 4.71, "PBEsol": 4.51, "RPBE": 4.32, "optB86b-vdW": 4.52}, {"member": "Pd", "r²SCAN": 5.67, "PBEsol": 5.4, "RPBE": 5.18, "optB86b-vdW": 5.41}, {"member": "Ag", "r²SCAN": 7.05, "PBEsol": 6.82, "RPBE": 6.58, "optB86b-vdW": 6.79}, {"member": "Cd", "r²SCAN": 7.1, "PBEsol": 7.04, "RPBE": 6.79, "optB86b-vdW": 6.96}, {"member": "In", "r²SCAN": 6.81, "PBEsol": 6.87, "RPBE": 6.62, "optB86b-vdW": 6.81}, {"member": "Sn", "r²SCAN": 6.81, "PBEsol": 6.76, "RPBE": 6.5, "optB86b-vdW": 6.75}, {"member": "Sb", "r²SCAN": 7.51, "PBEsol": 7.2, "RPBE": 7.04, "optB86b-vdW": 7.28}, {"member": "La", "r²SCAN": 7.62, "PBEsol": 7.45, "RPBE": 6.89, "optB86b-vdW": 7.19}, {"member": "Hf", "r²SCAN": 0.97, "PBEsol": 1.08, "RPBE": 0.93, "optB86b-vdW": 0.94}, {"member": "Ta", "r²SCAN": 0.49, "PBEsol": 0.58, "RPBE": 0.44, "optB86b-vdW": 0.51}, {"member": "W", "r²SCAN": 1.34, "PBEsol": 1.24, "RPBE": 1.19, "optB86b-vdW": 1.24}, {"member": "Re", "r²SCAN": 2.19, "PBEsol": 2.06, "RPBE": 2.04, "optB86b-vdW": 2.1}, {"member": "Os", "r²SCAN": 3.91, "PBEsol": 3.68, "RPBE": 3.63, "optB86b-vdW": 3.72}, {"member": "Ir", "r²SCAN": 5.35, "PBEsol": 5.02, "RPBE": 4.9, "optB86b-vdW": 5.05}, {"member": "Pt", "r²SCAN": 6.39, "PBEsol": 6.08, "RPBE": 5.84, "optB86b-vdW": 6.1}, {"member": "Au", "r²SCAN": 7.82, "PBEsol": 7.47, "RPBE": 7.2, "optB86b-vdW": 7.47}, {"member": "Bi", "r²SCAN": 9.87, "PBEsol": 9.5, "RPBE": 9.17, "optB86b-vdW": 9.45}], "agreement": {"margin": 0.05, "PBEsol against r²SCAN": {"on_each_member's_sign": {"agree": 41, "disagree": 0}, "on_each_pair's_order": {"agree": 784, "disagree": 13, "too_close_to_tell": 23}, "mean_difference": -0.0934, "mean_absolute_difference_as_percent_of_the_mean_size": 4.4, "mean_absolute_difference_in_changes_between_members_as_percent_of_their_mean_size": 8.4}, "RPBE against r²SCAN": {"on_each_member's_sign": {"agree": 41, "disagree": 0}, "on_each_pair's_order": {"agree": 795, "disagree": 5, "too_close_to_tell": 20}, "mean_difference": -0.293, "mean_absolute_difference_as_percent_of_the_mean_size": 6.9, "mean_absolute_difference_in_changes_between_members_as_percent_of_their_mean_size": 7.0}, "optB86b-vdW against r²SCAN": {"on_each_member's_sign": {"agree": 41, "disagree": 0}, "on_each_pair's_order": {"agree": 795, "disagree": 4, "too_close_to_tell": 21}, "mean_difference": -0.149, "mean_absolute_difference_as_percent_of_the_mean_size": 4.0, "mean_absolute_difference_in_changes_between_members_as_percent_of_their_mean_size": 5.7}}}, {"quantity": "the migration barrier of the guest and a vacancy as a pair, along the easiest direction, in eV", "methods_and_checks": ["Calculated in the DFT code at 0 K, at r²SCAN's structures, which began from a learned potential's search. The other methods are single points. In compounds, activation energies were on average 51% off the measured ones, and 9 of 10 were too high. That misses our mark for the values."], "members": [{"member": "Li", "note": "Its own record lists a doubt.", "r²SCAN": 2.05, "PBEsol": 2.16, "RPBE": 2.06, "optB86b-vdW": 2.1}, {"member": "Be", "note": "Its own record lists a doubt.", "r²SCAN": 2.78, "PBEsol": 2.63, "RPBE": 2.5, "optB86b-vdW": 2.67}, {"member": "Na", "note": "Its own record lists a doubt.", "r²SCAN": 2.49, "PBEsol": 2.74, "RPBE": 2.48, "optB86b-vdW": 2.63}, {"member": "Mg", "note": "Its own record lists a doubt.", "r²SCAN": 2.53, "PBEsol": 2.73, "RPBE": 2.48, "optB86b-vdW": 2.62}, {"member": "Al", "note": "Its own record lists a doubt.", "r²SCAN": 2.54, "PBEsol": 2.74, "RPBE": 2.48, "optB86b-vdW": 2.63}, {"member": "Si", "note": "Its own record lists a doubt.", "r²SCAN": 2.77, "PBEsol": 2.78, "RPBE": 2.69, "optB86b-vdW": 2.83}, {"member": "K", "note": "Its own record lists a doubt.", "r²SCAN": 2.82, "PBEsol": 3.06, "RPBE": 2.81, "optB86b-vdW": 2.88}, {"member": "Ca", "note": "Its own record lists a doubt.", "r²SCAN": 2.53, "PBEsol": 2.73, "RPBE": 2.5, "optB86b-vdW": 2.61}, {"member": "Sc", "note": "Its own record lists a doubt.", "r²SCAN": 2.5, "PBEsol": 2.73, "RPBE": 2.47, "optB86b-vdW": 2.61}, {"member": "Ti", "r²SCAN": 2.49, "PBEsol": 2.7, "RPBE": 2.45, "optB86b-vdW": 2.6}, {"member": "V (the host's own)", "r²SCAN": 2.55, "PBEsol": 2.78, "RPBE": 2.52, "optB86b-vdW": 2.68}, {"member": "Cr", "r²SCAN": 2.5, "PBEsol": 2.9, "RPBE": 2.6, "optB86b-vdW": 2.78}, {"member": "Mn", "r²SCAN": 2.36, "PBEsol": 2.41, "RPBE": 2.28, "optB86b-vdW": 2.34}, {"member": "Fe", "r²SCAN": 2.24, "PBEsol": 2.42, "RPBE": 2.18, "optB86b-vdW": 2.32}, {"member": "Co", "r²SCAN": 2.17, "PBEsol": 2.3, "RPBE": 2.04, "optB86b-vdW": 2.2}, {"member": "Ni", "r²SCAN": 2.06, "PBEsol": 2.33, "RPBE": 2.11, "optB86b-vdW": 2.23}, {"member": "Cu", "note": "Its own record lists a doubt.", "r²SCAN": 2.29, "PBEsol": 2.39, "RPBE": 2.26, "optB86b-vdW": 2.33}, {"member": "Zn", "note": "Its own record lists a doubt.", "r²SCAN": 2.54, "PBEsol": 2.79, "RPBE": 2.52, "optB86b-vdW": 2.68}, {"member": "Ga", "note": "Its own record lists a doubt.", "r²SCAN": 2.55, "PBEsol": 2.75, "RPBE": 2.49, "optB86b-vdW": 2.64}, {"member": "Ge", "note": "Its own record lists a doubt.", "r²SCAN": 2.62, "PBEsol": 2.76, "RPBE": 2.59, "optB86b-vdW": 2.71}, {"member": "Y", "note": "Its own record lists a doubt.", "r²SCAN": 2.81, "PBEsol": 3.13, "RPBE": 2.8, "optB86b-vdW": 2.95}, {"member": "Zr", "note": "Its own record lists a doubt.", "r²SCAN": 2.74, "PBEsol": 3.03, "RPBE": 2.71, "optB86b-vdW": 2.88}, {"member": "Nb", "r²SCAN": 2.91, "PBEsol": 3.05, "RPBE": 2.85, "optB86b-vdW": 2.99}, {"member": "Mo", "r²SCAN": 3.24, "PBEsol": 3.11, "RPBE": 2.81, "optB86b-vdW": 3.06}, {"member": "Ru", "r²SCAN": 2.87, "PBEsol": 3.04, "RPBE": 2.72, "optB86b-vdW": 2.92}, {"member": "Rh", "r²SCAN": 2.81, "PBEsol": 3.11, "RPBE": 2.81, "optB86b-vdW": 2.99}, {"member": "Pd", "note": "Its own record lists a doubt.", "r²SCAN": 3.09, "PBEsol": 3.19, "RPBE": 2.91, "optB86b-vdW": 3.09}, {"member": "Ag", "note": "Its own record lists a doubt.", "r²SCAN": 2.59, "PBEsol": 2.87, "RPBE": 2.58, "optB86b-vdW": 2.75}, {"member": "Cd", "note": "Its own record lists a doubt.", "r²SCAN": 2.54, "PBEsol": 2.81, "RPBE": 2.53, "optB86b-vdW": 2.69}, {"member": "In", "note": "Its own record lists a doubt.", "r²SCAN": 2.53, "PBEsol": 2.76, "RPBE": 2.49, "optB86b-vdW": 2.65}, {"member": "Sn", "note": "Its own record lists a doubt.", "r²SCAN": 2.55, "PBEsol": 2.84, "RPBE": 2.56, "optB86b-vdW": 2.73}, {"member": "Sb", "note": "Its own record lists a doubt.", "r²SCAN": 2.9, "PBEsol": 3.1, "RPBE": 2.83, "optB86b-vdW": 2.98}, {"member": "La", "note": "Its own record lists a doubt.", "r²SCAN": 3.44, "PBEsol": 3.76, "RPBE": 3.38, "optB86b-vdW": 3.55}, {"member": "Hf", "note": "Its own record lists a doubt.", "r²SCAN": 2.67, "PBEsol": 2.95, "RPBE": 2.67, "optB86b-vdW": 2.81}, {"member": "Ta", "r²SCAN": 3.12, "PBEsol": 3.24, "RPBE": 3.03, "optB86b-vdW": 3.15}, {"member": "W", "r²SCAN": 3.82, "PBEsol": 3.65, "RPBE": 3.37, "optB86b-vdW": 3.58}, {"member": "Re", "r²SCAN": 3.25, "PBEsol": 3.04, "RPBE": 2.8, "optB86b-vdW": 2.98}, {"member": "Os", "r²SCAN": 3.0, "PBEsol": 3.13, "RPBE": 2.81, "optB86b-vdW": 3.0}, {"member": "Ir", "r²SCAN": 3.04, "PBEsol": 3.18, "RPBE": 2.87, "optB86b-vdW": 3.06}, {"member": "Pt", "note": "Its own record lists a doubt.", "r²SCAN": 3.01, "PBEsol": 3.31, "RPBE": 2.99, "optB86b-vdW": 3.18}, {"member": "Au", "note": "Its own record lists a doubt.", "r²SCAN": 3.05, "PBEsol": 3.28, "RPBE": 3.0, "optB86b-vdW": 3.14}, {"member": "Bi", "note": "Its own record lists a doubt.", "r²SCAN": 3.02, "PBEsol": 3.21, "RPBE": 2.92, "optB86b-vdW": 3.07}], "agreement": {"margin": 0.05, "PBEsol against r²SCAN": {"on_each_member's_sign": {"agree": 42, "disagree": 0}, "on_each_pair's_order": {"agree": 652, "disagree": 45, "too_close_to_tell": 164}, "mean_difference": 0.172, "mean_absolute_difference_as_percent_of_the_mean_size": 7.5, "mean_absolute_difference_in_changes_between_members_as_percent_of_their_mean_size": 35.3}, "RPBE against r²SCAN": {"on_each_member's_sign": {"agree": 42, "disagree": 0}, "on_each_pair's_order": {"agree": 675, "disagree": 21, "too_close_to_tell": 165}, "mean_difference": -0.0817, "mean_absolute_difference_as_percent_of_the_mean_size": 3.3, "mean_absolute_difference_in_changes_between_members_as_percent_of_their_mean_size": 28.7}, "optB86b-vdW against r²SCAN": {"on_each_member's_sign": {"agree": 42, "disagree": 0}, "on_each_pair's_order": {"agree": 687, "disagree": 16, "too_close_to_tell": 158}, "mean_difference": 0.0693, "mean_absolute_difference_as_percent_of_the_mean_size": 4.0, "mean_absolute_difference_in_changes_between_members_as_percent_of_their_mean_size": 27.0}}}, {"quantity": "the activation energy at a fixed concentration of vacancies, in eV", "methods_and_checks": ["Calculated in the DFT code at 0 K, at r²SCAN's structures, which began from a learned potential's search. The other methods are single points. In compounds, activation energies were on average 51% off the measured ones, and 9 of 10 were too high. That misses our mark for the values."], "members": [{"member": "Li", "note": "Its own record lists a doubt.", "r²SCAN": 1.67, "PBEsol": 1.75, "RPBE": 1.65, "optB86b-vdW": 1.69}, {"member": "Be", "note": "Its own record lists a doubt.", "r²SCAN": 1.44, "PBEsol": 1.58, "RPBE": 1.33, "optB86b-vdW": 1.5}, {"member": "Na", "note": "Its own record lists a doubt.", "r²SCAN": 2.0, "PBEsol": 2.17, "RPBE": 1.95, "optB86b-vdW": 2.06}, {"member": "Mg", "note": "Its own record lists a doubt.", "r²SCAN": 1.96, "PBEsol": 2.11, "RPBE": 1.88, "optB86b-vdW": 2.0}, {"member": "Al", "note": "Its own record lists a doubt.", "r²SCAN": 1.92, "PBEsol": 2.22, "RPBE": 1.97, "optB86b-vdW": 2.1}, {"member": "Si", "note": "Its own record lists a doubt.", "r²SCAN": 1.84, "PBEsol": 2.22, "RPBE": 1.89, "optB86b-vdW": 2.07}, {"member": "K", "note": "Its own record lists a doubt.", "r²SCAN": 1.65, "PBEsol": 1.9, "RPBE": 1.63, "optB86b-vdW": 1.78}, {"member": "Ca", "note": "Its own record lists a doubt.", "r²SCAN": 1.71, "PBEsol": 1.88, "RPBE": 1.67, "optB86b-vdW": 1.77}, {"member": "Sc", "note": "Its own record lists a doubt.", "r²SCAN": 1.76, "PBEsol": 2.05, "RPBE": 1.8, "optB86b-vdW": 1.95}, {"member": "Ti", "r²SCAN": 2.12, "PBEsol": 2.37, "RPBE": 2.12, "optB86b-vdW": 2.27}, {"member": "Cr", "r²SCAN": 2.46, "PBEsol": 2.86, "RPBE": 2.56, "optB86b-vdW": 2.74}, {"member": "Mn", "r²SCAN": 2.12, "PBEsol": 2.54, "RPBE": 2.21, "optB86b-vdW": 2.42}, {"member": "Fe", "r²SCAN": 2.14, "PBEsol": 2.4, "RPBE": 2.13, "optB86b-vdW": 2.29}, {"member": "Co", "r²SCAN": 1.92, "PBEsol": 2.14, "RPBE": 1.86, "optB86b-vdW": 2.02}, {"member": "Ni", "r²SCAN": 1.64, "PBEsol": 2.03, "RPBE": 1.76, "optB86b-vdW": 1.92}, {"member": "Cu", "note": "Its own record lists a doubt.", "r²SCAN": 1.93, "PBEsol": 2.08, "RPBE": 1.94, "optB86b-vdW": 2.02}, {"member": "Zn", "note": "Its own record lists a doubt.", "r²SCAN": 2.0, "PBEsol": 2.27, "RPBE": 2.0, "optB86b-vdW": 2.15}, {"member": "Ga", "note": "Its own record lists a doubt.", "r²SCAN": 1.92, "PBEsol": 2.21, "RPBE": 1.96, "optB86b-vdW": 2.1}, {"member": "Ge", "note": "Its own record lists a doubt.", "r²SCAN": 2.09, "PBEsol": 2.39, "RPBE": 2.13, "optB86b-vdW": 2.28}, {"member": "Y", "note": "Its own record lists a doubt.", "r²SCAN": 1.49, "PBEsol": 1.73, "RPBE": 1.5, "optB86b-vdW": 1.63}, {"member": "Zr", "note": "Its own record lists a doubt.", "r²SCAN": 1.7, "PBEsol": 2.01, "RPBE": 1.78, "optB86b-vdW": 1.92}, {"member": "Nb", "r²SCAN": 2.26, "PBEsol": 2.41, "RPBE": 2.28, "optB86b-vdW": 2.38}, {"member": "Mo", "r²SCAN": 2.78, "PBEsol": 2.64, "RPBE": 2.39, "optB86b-vdW": 2.61}, {"member": "Ru", "r²SCAN": 2.3, "PBEsol": 2.56, "RPBE": 2.26, "optB86b-vdW": 2.44}, {"member": "Rh", "r²SCAN": 2.1, "PBEsol": 2.38, "RPBE": 2.12, "optB86b-vdW": 2.28}, {"member": "Pd", "note": "Its own record lists a doubt.", "r²SCAN": 2.28, "PBEsol": 2.43, "RPBE": 2.14, "optB86b-vdW": 2.34}, {"member": "Ag", "note": "Its own record lists a doubt.", "r²SCAN": 2.14, "PBEsol": 2.46, "RPBE": 2.18, "optB86b-vdW": 2.34}, {"member": "Cd", "note": "Its own record lists a doubt.", "r²SCAN": 1.83, "PBEsol": 2.18, "RPBE": 1.9, "optB86b-vdW": 2.06}, {"member": "In", "note": "Its own record lists a doubt.", "r²SCAN": 1.73, "PBEsol": 2.05, "RPBE": 1.8, "optB86b-vdW": 1.94}, {"member": "Sn", "note": "Its own record lists a doubt.", "r²SCAN": 1.89, "PBEsol": 2.17, "RPBE": 1.92, "optB86b-vdW": 2.07}, {"member": "Sb", "note": "Its own record lists a doubt.", "r²SCAN": 2.2, "PBEsol": 2.41, "RPBE": 2.15, "optB86b-vdW": 2.28}, {"member": "La", "note": "Its own record lists a doubt.", "r²SCAN": 1.06, "PBEsol": 1.39, "RPBE": 1.17, "optB86b-vdW": 1.27}, {"member": "Hf", "note": "Its own record lists a doubt.", "r²SCAN": 1.79, "PBEsol": 2.08, "RPBE": 1.86, "optB86b-vdW": 1.98}, {"member": "Ta", "r²SCAN": 2.5, "PBEsol": 2.61, "RPBE": 2.47, "optB86b-vdW": 2.55}, {"member": "W", "r²SCAN": 3.31, "PBEsol": 3.13, "RPBE": 2.9, "optB86b-vdW": 3.08}, {"member": "Re", "r²SCAN": 2.71, "PBEsol": 2.54, "RPBE": 2.33, "optB86b-vdW": 2.48}, {"member": "Os", "r²SCAN": 2.29, "PBEsol": 2.54, "RPBE": 2.24, "optB86b-vdW": 2.43}, {"member": "Ir", "r²SCAN": 2.13, "PBEsol": 2.39, "RPBE": 2.09, "optB86b-vdW": 2.27}, {"member": "Pt", "note": "Its own record lists a doubt.", "r²SCAN": 1.89, "PBEsol": 2.24, "RPBE": 1.93, "optB86b-vdW": 2.13}, {"member": "Au", "note": "Its own record lists a doubt.", "r²SCAN": 2.16, "PBEsol": 2.48, "RPBE": 2.21, "optB86b-vdW": 2.36}, {"member": "Bi", "note": "Its own record lists a doubt.", "r²SCAN": 1.87, "PBEsol": 2.07, "RPBE": 1.81, "optB86b-vdW": 1.95}], "agreement": {"margin": 0.05, "PBEsol against r²SCAN": {"on_each_member's_sign": {"agree": 41, "disagree": 0}, "on_each_pair's_order": {"agree": 662, "disagree": 16, "too_close_to_tell": 142}, "mean_difference": 0.229, "mean_absolute_difference_as_percent_of_the_mean_size": 12.5, "mean_absolute_difference_in_changes_between_members_as_percent_of_their_mean_size": 33.9}, "RPBE against r²SCAN": {"on_each_member's_sign": {"agree": 41, "disagree": 0}, "on_each_pair's_order": {"agree": 684, "disagree": 8, "too_close_to_tell": 128}, "mean_difference": -0.0202, "mean_absolute_difference_as_percent_of_the_mean_size": 3.8, "mean_absolute_difference_in_changes_between_members_as_percent_of_their_mean_size": 27.9}, "optB86b-vdW against r²SCAN": {"on_each_member's_sign": {"agree": 41, "disagree": 0}, "on_each_pair's_order": {"agree": 677, "disagree": 12, "too_close_to_tell": 131}, "mean_difference": 0.127, "mean_absolute_difference_as_percent_of_the_mean_size": 7.8, "mean_absolute_difference_in_changes_between_members_as_percent_of_their_mean_size": 29.2}}}, {"quantity": "the binding energy of the lowest pair of the guest and a vacancy, positive where they attract, in eV", "methods_and_checks": ["Calculated in the DFT code at 0 K, at r²SCAN's structures, which began from a learned potential's search. The other methods are single points. In compounds, activation energies were on average 51% off the measured ones, and 9 of 10 were too high. That misses our mark for the values."], "members": [{"member": "Li", "note": "Its own record lists a doubt.", "r²SCAN": 0.38, "PBEsol": 0.41, "RPBE": 0.41, "optB86b-vdW": 0.42}, {"member": "Be", "note": "Its own record lists a doubt.", "r²SCAN": 1.34, "PBEsol": 1.05, "RPBE": 1.17, "optB86b-vdW": 1.17}, {"member": "Na", "note": "Its own record lists a doubt.", "r²SCAN": 0.49, "PBEsol": 0.58, "RPBE": 0.53, "optB86b-vdW": 0.57}, {"member": "Mg", "note": "Its own record lists a doubt.", "r²SCAN": 0.57, "PBEsol": 0.62, "RPBE": 0.6, "optB86b-vdW": 0.62}, {"member": "Al", "note": "Its own record lists a doubt.", "r²SCAN": 0.61, "PBEsol": 0.52, "RPBE": 0.51, "optB86b-vdW": 0.53}, {"member": "Si", "note": "Its own record lists a doubt.", "r²SCAN": 0.93, "PBEsol": 0.55, "RPBE": 0.8, "optB86b-vdW": 0.77}, {"member": "K", "note": "Its own record lists a doubt.", "r²SCAN": 1.17, "PBEsol": 1.17, "RPBE": 1.18, "optB86b-vdW": 1.1}, {"member": "Ca", "note": "Its own record lists a doubt.", "r²SCAN": 0.82, "PBEsol": 0.85, "RPBE": 0.83, "optB86b-vdW": 0.84}, {"member": "Sc", "note": "Its own record lists a doubt.", "r²SCAN": 0.74, "PBEsol": 0.67, "RPBE": 0.67, "optB86b-vdW": 0.66}, {"member": "Ti", "r²SCAN": 0.38, "PBEsol": 0.33, "RPBE": 0.33, "optB86b-vdW": 0.33}, {"member": "Cr", "r²SCAN": 0.03, "PBEsol": 0.04, "RPBE": 0.04, "optB86b-vdW": 0.04}, {"member": "Mn", "r²SCAN": 0.24, "PBEsol": -0.13, "RPBE": 0.08, "optB86b-vdW": -0.08}, {"member": "Fe", "r²SCAN": 0.11, "PBEsol": 0.02, "RPBE": 0.04, "optB86b-vdW": 0.03}, {"member": "Co", "r²SCAN": 0.25, "PBEsol": 0.17, "RPBE": 0.18, "optB86b-vdW": 0.18}, {"member": "Ni", "r²SCAN": 0.42, "PBEsol": 0.3, "RPBE": 0.35, "optB86b-vdW": 0.31}, {"member": "Cu", "note": "Its own record lists a doubt.", "r²SCAN": 0.36, "PBEsol": 0.31, "RPBE": 0.32, "optB86b-vdW": 0.32}, {"member": "Zn", "note": "Its own record lists a doubt.", "r²SCAN": 0.54, "PBEsol": 0.52, "RPBE": 0.52, "optB86b-vdW": 0.53}, {"member": "Ga", "note": "Its own record lists a doubt.", "r²SCAN": 0.63, "PBEsol": 0.53, "RPBE": 0.53, "optB86b-vdW": 0.54}, {"member": "Ge", "note": "Its own record lists a doubt.", "r²SCAN": 0.54, "PBEsol": 0.37, "RPBE": 0.46, "optB86b-vdW": 0.44}, {"member": "Y", "note": "Its own record lists a doubt.", "r²SCAN": 1.33, "PBEsol": 1.4, "RPBE": 1.3, "optB86b-vdW": 1.32}, {"member": "Zr", "note": "Its own record lists a doubt.", "r²SCAN": 1.04, "PBEsol": 1.02, "RPBE": 0.93, "optB86b-vdW": 0.96}, {"member": "Nb", "r²SCAN": 0.65, "PBEsol": 0.64, "RPBE": 0.57, "optB86b-vdW": 0.61}, {"member": "Mo", "r²SCAN": 0.46, "PBEsol": 0.47, "RPBE": 0.42, "optB86b-vdW": 0.45}, {"member": "Ru", "r²SCAN": 0.57, "PBEsol": 0.48, "RPBE": 0.46, "optB86b-vdW": 0.48}, {"member": "Rh", "r²SCAN": 0.71, "PBEsol": 0.73, "RPBE": 0.7, "optB86b-vdW": 0.71}, {"member": "Pd", "note": "Its own record lists a doubt.", "r²SCAN": 0.81, "PBEsol": 0.77, "RPBE": 0.76, "optB86b-vdW": 0.75}, {"member": "Ag", "note": "Its own record lists a doubt.", "r²SCAN": 0.45, "PBEsol": 0.4, "RPBE": 0.4, "optB86b-vdW": 0.41}, {"member": "Cd", "note": "Its own record lists a doubt.", "r²SCAN": 0.7, "PBEsol": 0.63, "RPBE": 0.63, "optB86b-vdW": 0.63}, {"member": "In", "note": "Its own record lists a doubt.", "r²SCAN": 0.8, "PBEsol": 0.71, "RPBE": 0.69, "optB86b-vdW": 0.7}, {"member": "Sn", "note": "Its own record lists a doubt.", "r²SCAN": 0.65, "PBEsol": 0.67, "RPBE": 0.65, "optB86b-vdW": 0.66}, {"member": "Sb", "note": "Its own record lists a doubt.", "r²SCAN": 0.71, "PBEsol": 0.7, "RPBE": 0.67, "optB86b-vdW": 0.7}, {"member": "La", "note": "Its own record lists a doubt.", "r²SCAN": 2.38, "PBEsol": 2.37, "RPBE": 2.21, "optB86b-vdW": 2.28}, {"member": "Hf", "note": "Its own record lists a doubt.", "r²SCAN": 0.88, "PBEsol": 0.88, "RPBE": 0.81, "optB86b-vdW": 0.83}, {"member": "Ta", "r²SCAN": 0.62, "PBEsol": 0.63, "RPBE": 0.57, "optB86b-vdW": 0.6}, {"member": "W", "r²SCAN": 0.51, "PBEsol": 0.52, "RPBE": 0.46, "optB86b-vdW": 0.5}, {"member": "Re", "r²SCAN": 0.54, "PBEsol": 0.51, "RPBE": 0.46, "optB86b-vdW": 0.5}, {"member": "Os", "r²SCAN": 0.71, "PBEsol": 0.58, "RPBE": 0.57, "optB86b-vdW": 0.58}, {"member": "Ir", "r²SCAN": 0.91, "PBEsol": 0.79, "RPBE": 0.77, "optB86b-vdW": 0.78}, {"member": "Pt", "note": "Its own record lists a doubt.", "r²SCAN": 1.13, "PBEsol": 1.07, "RPBE": 1.06, "optB86b-vdW": 1.06}, {"member": "Au", "note": "Its own record lists a doubt.", "r²SCAN": 0.89, "PBEsol": 0.8, "RPBE": 0.79, "optB86b-vdW": 0.78}, {"member": "Bi", "note": "Its own record lists a doubt.", "r²SCAN": 1.15, "PBEsol": 1.14, "RPBE": 1.1, "optB86b-vdW": 1.12}], "agreement": {"margin": 0.05, "PBEsol against r²SCAN": {"on_each_member's_sign": {"agree": 38, "disagree": 1, "too_close_to_tell": 2}, "on_each_pair's_order": {"agree": 676, "disagree": 22, "too_close_to_tell": 122}, "mean_difference": -0.0576, "mean_absolute_difference_as_percent_of_the_mean_size": 10.5, "mean_absolute_difference_in_changes_between_members_as_percent_of_their_mean_size": 24.6}, "RPBE against r²SCAN": {"on_each_member's_sign": {"agree": 39, "disagree": 0, "too_close_to_tell": 2}, "on_each_pair's_order": {"agree": 699, "disagree": 4, "too_close_to_tell": 117}, "mean_difference": -0.0639, "mean_absolute_difference_as_percent_of_the_mean_size": 9.9, "mean_absolute_difference_in_changes_between_members_as_percent_of_their_mean_size": 14.9}, "optB86b-vdW against r²SCAN": {"on_each_member's_sign": {"agree": 38, "disagree": 1, "too_close_to_tell": 2}, "on_each_pair's_order": {"agree": 696, "disagree": 8, "too_close_to_tell": 116}, "mean_difference": -0.059, "mean_absolute_difference_as_percent_of_the_mean_size": 9.7, "mean_absolute_difference_in_changes_between_members_as_percent_of_their_mean_size": 17.8}}}]}